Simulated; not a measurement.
{"formula": "Y2MgIrO6", "space_group": "P2_1/c", "property": "electric field gradients and quadrupole couplings", "method": {"name": "r²SCAN", "program": "dft", "known_error": "These runs use the DFT code's usual PAW data, as the ground state did."}, "notes": ["The gradients are for atoms at rest. Vzz is the tensor's principal value of largest size. A coupling is the size of eQVzz/h, for the isotope's tabulated quadrupole moment Q (Stone, IAEA, INDC(NDS)-0833, 2021). A site's number counts its element's sites in the structure's order.", "Spin–orbit coupling is left out, which can move the gradients at and beside Ir. In our tests it moved some heavy elements' by next to nothing, and Bi's in Bi₂Se₃ by over half.", "The gradients are those of the magnetic state, whose order, uneven filling of the orbitals or slight distortion can give a site a gradient or an asymmetry that the structure's symmetry forbids. Where it makes a site's atoms differ, the largest is given. An NQR line leaves out the hyperfine field of that order, which would split it.", "The gradient at Ir depends on how its open d shell is filled, which spin–orbit coupling, left out here, can change. In our tests on four salts of Fe with nearly degenerate d orbitals, the splittings were mostly 1.6 to 3 times too large.", "The remaining notes are on the crystal's structure and ground state.", "The magnetic orders were compared without spin–orbit coupling, which is strong on Ir, and can change which is lowest.", "r²SCAN can choose the wrong magnetic order, or give one to a crystal that really has none."], "caution": "The crystal's structure or ground state is in some doubt; see the notes after the results.", "structure": {"cell": {"a": 5.299, "b": 5.675, "c": 9.278, "beta": 124.97}, "sites": [["Y", "4e", 0.2726, 0.0747, 0.7473], ["Mg", "2a", 0, 0, 0], ["Ir", "2d", 0.5, 0, 0.5], ["O", "4e", 0.1337, 0.0417, 0.2533], ["O", "4e", 0.2463, 0.6968, 0.0606], ["O", "4e", 0.3789, 0.1999, 0.0601]], "relaxed_in": "r²SCAN", "starting_structure": "a guess, made by putting other elements into another crystal's structure, and relaxing or resizing it with learned potentials"}, "values": {"sites": {"Y": {"Vzz_1e21_V_per_m2": -7.13, "asymmetry": 0.49}, "Mg": {"Vzz_1e21_V_per_m2": 0.73, "asymmetry": 0.78, "isotope": "25Mg", "quadrupole_coupling_size_MHz": 3.53, "highest_NQR_line_MHz": 0.969}, "Ir": {"Vzz_1e21_V_per_m2": -30.5, "asymmetry": 0.21, "Vzz_axis": "towards a neighbouring O", "isotope": "191Ir", "quadrupole_coupling_size_MHz": 602, "highest_NQR_line_MHz": 303}, "O1": {"Vzz_1e21_V_per_m2": 7.58, "asymmetry": 0.32, "isotope": "17O", "quadrupole_coupling_size_MHz": 4.69, "highest_NQR_line_MHz": 1.38}, "O2": {"Vzz_1e21_V_per_m2": 8.75, "asymmetry": 0.33, "isotope": "17O", "quadrupole_coupling_size_MHz": 5.42, "highest_NQR_line_MHz": 1.59}, "O3": {"Vzz_1e21_V_per_m2": 8.03, "asymmetry": 0.35, "isotope": "17O", "quadrupole_coupling_size_MHz": 4.97, "highest_NQR_line_MHz": 1.46}}}, "ground_state": {"method": "r²SCAN", "program": "dft", "energy_above_hull_meV_per_atom": 31, "magnetic_order": "antiferromagnetic"}, "notes_on_the_results": {"notes": ["By Löwdin's projections in the DFT code, Ir's d orbitals hold 7.04 electrons, and dxy + dx²−y² − (dxz + dyz)/2 − dz² is −0.53, with z along the axis of Vzz. These counts move charge from anions to cations, so they compare only between sites with like neighbours, and to about 0.03 electron. A positive imbalance makes Vzz more positive, but uneven p orbitals, which aren't counted, often outweigh it.", "The gradient at Ir is less sure than the known error says.", "The remaining notes are on the crystal's structure and ground state.", "Without a U, the gap in r²SCAN of a compound with moments on an open d shell can be several times too narrow.", "We don't give the band gap with spin–orbit coupling, which is in doubt."]}, "run_times": {"this_property": ["r²SCAN single point with electric field gradients (40 atoms, 96 k-points, spin-polarised): 43 s on 16 vCPUs (Intel Xeon).", "r²SCAN single point (40 atoms, 96 k-points, spin-polarised): 69 s on 16 vCPUs (AMD EPYC).", "Together these used 30 vCPU-minutes."]}}